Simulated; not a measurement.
{"formula": "Cs2AgSrF6", "space_group": "I4/mmm", "property": "relaxed structure and formation energy", "method": {"name": "r²SCAN", "program": "dft", "known_error": "On oxides and halides in our tests, it missed measured formation enthalpies by 0.07 eV per atom and volumes by 1% on average. Its competing phases and elements may have used any of our builds. Put on one zero, their energies agreed within 0.13 meV per atom in nine of ten, but about one magnetic run in fifty ended in another state."}, "notes": ["A learned potential took the relaxation's first steps, and DFT finished it. No distortion of lower symmetry was looked for, except any that an order of spins or orbitals brings, so the crystal may be unstable against one.", "The hull is built from a list of measured and predicted phases of these elements, in the same method. Most of those were relaxed by a learned potential and then loosely by DFT, which in a few left the potential's cell as it was.", "In our tests the cohesive energies of 22 transition metals missed by 0.4 eV per atom on average, and a compound carries its elements' errors in proportion.", "A label such as F1 counts that element's sites, in the structure's order.", "The formation energy is relative to bcc Cs, fcc Ag, fcc Sr (ferromagnetic in r²SCAN, unlike the real metal; the moments lower that metal by about 8 meV per Sr atom) and F₂ molecules.", "Our list of phases has no other structure of this formula, so none was compared.", "Its gap is called direct or indirect in the zone of the magnetic cell, which is twice as large as the crystal's primitive cell and folds its bands.", "r²SCAN can choose the wrong magnetic order, or give one to a crystal that really has none."], "caution": "Some of these results are doubtful; see the notes after them.", "values": {"formation_energy_eV_per_atom": -2.841, "energy_above_hull_meV_per_atom": 57, "cohesive_energy_eV_per_atom": 3.97, "band_gap_eV": 0.86, "gap_is_direct": true, "least_direct_gap_eV": 0.86, "density_g_per_cm3": 4.89, "volume_Å3_per_atom": 19.54, "magnetic_order": "antiferromagnetic", "kind_of_order_is_decided_in_this_method": true, "net_moment_μB_per_formula_unit": 0.0, "dimensions_of_bonding": 3, "is_polar": false, "nearest_neighbours_Å": {"Ag–F": 2.07, "Sr–F": 2.37, "Cs–F": 3.23}, "neighbours": {"Cs": "12 F (8 at 3.23 and 4 at 3.31 Å) [CsF₁₂ cuboctahedron]", "Ag": "6 F (2 at 2.07 and 4 at 2.31 Å) [AgF₆ octahedron, uneven bonds]", "Sr": "6 F (4 at 2.37 and 2 at 2.40 Å) [SrF₆ octahedron]", "F1": "1 Ag at 2.07 Å, 1 Sr at 2.40 Å and 4 Cs at 3.31 Å", "F2": "1 Ag at 2.31 Å, 1 Sr at 2.37 Å and 4 Cs at 3.23 Å"}, "shortest_distances_of_other_pairs_Å": {"Cs–Ag": 3.99, "Cs–Sr": 3.99}, "lowest_mixture_of_other_formulas": [{"formula": "Cs2AgF4", "space_group": "Cmce", "share_of_atoms": 0.7, "formation_energy_eV_per_atom": -2.323, "structure_is_from": "the Materials Project"}, {"formula": "SrF2", "space_group": "Fm-3m", "share_of_atoms": 0.3, "formation_energy_eV_per_atom": -4.24, "structure_is_from": "the Materials Project"}], "energy_above_that_mixture_meV_per_atom": 57}, "structure": {"cell": {"a": 6.616, "c": 8.928}, "sites": [["Cs", "4d", 0, 0.5, 0.25], ["Ag", "2a", 0, 0, 0], ["Sr", "2b", 0, 0, 0.5], ["F", "4e", 0, 0, 0.2316], ["F", "8h", 0.247, 0.247, 0]], "relaxed_in": "r²SCAN", "before_relaxation": {"source": "a calculated one from the Alexandria database", "space_group": "I4/mmm", "cell": {"a": 6.729, "c": 9.072}, "sites": [["Cs", "4d", 0, 0.5, 0.25], ["Ag", "2a", 0, 0, 0], ["Sr", "2b", 0, 0, 0.5], ["F", "4e", 0, 0, 0.2325], ["F", "8h", 0.2486, 0.2486, 0]]}}, "notes_on_the_results": {"notes": ["Through its 6 F, Ag shares corners with 6 Sr. Through its 6 F, Sr shares corners with 6 Ag. That count leaves out Cs.", "Without a U, the gap in r²SCAN of a compound with moments on an open d shell can be several times too narrow."]}, "run_times": {"relaxation_and_ground_state": ["The learned potential PET-MAD, first guess at the structure, which DFT may not use (10 atoms): 11 s on 4 vCPUs (AMD EPYC).", "r²SCAN single point, 8 runs: from 9 s (10 atoms, 5×5×5 k-mesh, light settings) to 28 s (10 atoms, 6×6×6 k-mesh, spin-polarised) on 4 vCPUs (Intel Xeon), summing to 2.4 min.", "r²SCAN single point, 3 runs (20 atoms, spin-polarised): from 10 s (64 k-points, light settings) to 36 s (108 k-points) on 16 vCPUs (Intel Xeon), summing to 58 s.", "r²SCAN relaxation (10 atoms, 5×5×5 k-mesh, spin-polarised, 8 steps): 12 s on 16 vCPUs (Intel Xeon).", "r²SCAN single point with band energies, 2 runs (20 atoms, 108 k-points, spin-polarised): 35 s (bands at 33 k-points) and 46 s (bands at 103 k-points) on 16 vCPUs (Intel Xeon).", "Together these used 50 vCPU-minutes."]}}